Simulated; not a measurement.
{"formula": "CaScGa3", "space_group": "Cmcm", "property": "orbital make-up of the electronic states", "method": {"name": "r²SCAN, with Löwdin's projections of the states", "program": "our DFT code", "known_error": "In our tests on 61 crystals, our DFT code and VASP agreed within 0.05 eV on a centre and 1 point on a share nine times in ten, but another choice of orbitals often changes a share by 10 to 60% of itself, and typically moves a centre by 0.1 eV, or by 0.3 for an early metal's d and 0.7 for a metal's p."}, "notes": ["Our DFT code projects the states on free atoms' orbitals, made orthogonal by Löwdin's method, and our own script averages over energy, so counts and shares are approximate.", "A shell's centre is the mean energy of the middle 80% of its filled states, over all its element's atoms, and its marks are the means around their 10% and 90% points. Its count includes its share of the bonds, so a formally empty shell has one too.", "Energies are from the Fermi level, and states are counted down to −17 eV. A shell may have gaps between its marks, so its centre is a mean and needn't be a level. Weight in a distant band can pull a mark far out, and the centre too.", "Densities of states are of both spins, and are converged to about 5%, except beside narrow peaks and in dips. Those at the Fermi level are averaged over about 0.1 eV, so beside a steep edge they take in its tail.", "The rest of the states lies in shells that aren't named, such as most elements' outer s, or in no orbital, as between the atoms. Most metals' empty p shells aren't projected on, so their neighbours' counts and shares take in part of that weight.", "The empty d shell of Ca is projected on for the shares, and not for the counts.", "The d shells of Ca and Sc are wide enough to take in part of the neighbours' states, so their weight in the filled states and at the Fermi level can be too high."], "values": {"filled_shells": {"Sc 3d": {"electrons_per_atom": 1.7, "centre_eV": -1.38, "lower_mark_eV": -5.0, "upper_mark_eV": -0.2}, "Ga 4s": {"electrons_per_atom": 1.1, "centre_eV": -6.66, "lower_mark_eV": -8.9, "upper_mark_eV": -3.0}, "Ga 4p": {"electrons_per_atom": 2.6, "centre_eV": -2.4, "lower_mark_eV": -6.7, "upper_mark_eV": -0.5}}, "states_at_the_fermi_level_per_eV_per_atom": 0.54, "mean_states_per_eV_per_atom_in_ranges_from_the_fermi_level": {"−1.5 to 0 eV": 0.6, "−0.3 to 0 eV": 0.56, "0 to 0.3 eV": 0.6, "0 to 1.5 eV": 0.49}, "shares_at_the_fermi_level_percent": {"Sc 3d": 42, "Ga 4p": 38, "Ca 3d": 14, "Ga 4s": 3, "the rest": 3}, "states_at_the_fermi_level_per_eV_per_atom_of_its_element": {"Ca 3d": 0.37, "Sc 3d": 1.15, "Ga 4s": 0.024, "Ga 4p": 0.34}}, "structure": {"cell": {"a": 4.013, "b": 25.284, "c": 4.167}, "sites": [["Ca", "4c", 0, 0.0771, 0.25], ["Sc", "4c", 0, 0.7933, 0.25], ["Ga", "4c", 0, 0.3755, 0.25], ["Ga", "4c", 0, 0.4749, 0.25], ["Ga", "4c", 0, 0.6821, 0.25]], "relaxed_in": "r²SCAN", "starting_structure": "a calculated one from the Alexandria database"}, "ground_state": {"method": "r²SCAN", "program": "our DFT code", "energy_above_hull_meV_per_atom": 55, "magnetic_order": "none"}, "notes_on_the_results": {"notes": ["Within 1.5 eV of the Fermi level the density of states, per eV and atom and averaged over about 0.1 eV, is highest (0.67) at −1.30 eV. Within 1.5 eV of the Fermi level it is lowest (0.37) at the upper end of that range."]}, "run_times": {"this_property": ["Our DFT code, r²SCAN single point with density of states, 2 runs (10 atoms, 9×9×9 k-mesh, 4,624-point k-mesh for the density of states): 65 to 69 s each on 16 vCPUs (AMD EPYC).", "Of these, the runs added for the analysis of the shells (methods run: r²SCAN) used 18 vCPU-minutes.", "Of these, the runs added for the analysis of the Fermi level (methods run: r²SCAN) used 17 vCPU-minutes.", "A calculation may also rest on runs that weren't added for it."]}}